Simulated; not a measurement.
{"formula": "C16H13NO3", "space_group": "P-1", "property": "band gap", "method": {"name": "HSE06, without phonons or spin–orbit coupling, but for the values that name the coupling", "program": "dft", "known_error": ""}, "notes": ["HSE06's band edges were sought on its k-mesh, at points where the ground state's bands lie at or near their edges, and where its own levels pointed to a narrower gap. So a place that symmetry doesn't fix is usually taken from those bands, and is only rough.", "Coordinates of k are in the reciprocal axes of the conventional cell."], "structure": {"cell": {"a": 6.941, "b": 7.533, "c": 11.549, "alpha": 82.52, "beta": 79.81, "gamma": 86.8}, "sites": [["C", "2i", 0.0095, 0.0298, 0.2319], ["C", "2i", 0.0127, 0.0748, 0.6553], ["C", "2i", 0.0562, 0.2246, 0.0103], ["C", "2i", 0.0656, 0.3259, 0.8956], ["C", "2i", 0.0922, 0.4959, 0.257], ["C", "2i", 0.1054, 0.598, 0.14], ["C", "2i", 0.13, 0.7947, 0.9122], ["C", "2i", 0.1459, 0.8387, 0.3852], ["C", "2i", 0.2025, 0.0452, 0.1621], ["C", "2i", 0.2211, 0.1446, 0.0501], ["C", "2i", 0.2627, 0.325, 0.3962], ["C", "2i", 0.2874, 0.6185, 0.0613], ["C", "2i", 0.2999, 0.7105, 0.951], ["C", "2i", 0.3353, 0.8534, 0.3155], ["C", "2i", 0.3634, 0.9556, 0.2075], ["C", "2i", 0.4727, 0.2783, 0.4077], ["H", "2i", 0.1274, 0.7581, 0.4713], ["H", "2i", 0.1592, 0.0835, 0.6038], ["H", "2i", 0.1795, 0.206, 0.3963], ["H", "2i", 0.1867, 0.4015, 0.4659], ["H", "2i", 0.2163, 0.4201, 0.7533], ["H", "2i", 0.3637, 0.1592, -0.0056], ["H", "2i", 0.4177, 0.5592, 0.0922], ["H", "2i", 0.4374, 0.7224, 0.8899], ["H", "2i", 0.4592, 0.7819, 0.347], ["H", "2i", 0.477, 0.1799, 0.4855], ["H", "2i", 0.4495, 0.6043, 0.5817], ["H", "2i", 0.4481, 0.781, 0.6691], ["H", "2i", 0.5096, 0.9682, 0.1562], ["O", "2i", 0.0635, 0.5314, 0.6736], ["O", "2i", 0.2404, 0.3429, 0.8268], ["O", "2i", 0.2645, 0.4331, 0.2826], ["N", "2i", 0.1504, 0.8904, 0.8051]], "relaxed_in": "r²SCAN+rVV10", "starting_structure": "a measured one from the Crystallography Open Database"}, "values": {"band_gap_eV": 2.56, "gap_type": "indirect", "valence_top_at": "zone-boundary point k = (0, 0.5, 0.5)", "conduction_bottom_at": "zone-boundary point k = (0, 0.5, 0)", "least_direct_gap_eV": 2.62, "least_direct_gap_at": "near k = (0.01, 0.5, 0.26)", "band_gap_with_spin_orbit_eV": 2.56}, "ground_state": {"method": "r²SCAN+rVV10", "program": "dft", "energy_above_hull_meV_per_atom": 181, "band_gap_eV": 1.95, "magnetic_order": "none"}, "notes_on_the_results": {"notes": ["At their nearest, the two edges' k-points lie 0.28 Å⁻¹ apart.", "Spin–orbit coupling doesn't change the gap in r²SCAN on this structure, and so is taken not to change HSE06's.", "The remaining notes are on the crystal's structure and ground state.", "Its volume ends 8% smaller than in the measured structure from which it began. The calculation leaves out thermal and zero-point expansion."]}, "run_times": {"this_property": ["HSE06 single point with band energies (66 atoms, 18 k-points, bands at 7 k-points): 23 s on 32 vCPUs (AMD EPYC).", "r²SCAN single point, 2 runs (66 atoms): 22 s (18 k-points) and 46 s (80 k-points) on 16 vCPUs (Intel Xeon).", "r²SCAN single point with band energies, 3 runs (66 atoms, 18 k-points): from 10 s (bands at 15 k-points) to 32 s (bands at 66 k-points) on 16 vCPUs, summing to 65 s.", "r²SCAN+SOC single point with band energies (66 atoms, 18 k-points, with a search for the band edges over many further k-points): 18 s on 16 vCPUs (AMD EPYC).", "Together these used 53 vCPU-minutes.", "Of these, the runs added for a study of the band edges with spin–orbit coupling (methods run: r²SCAN, r²SCAN+SOC) used 40 vCPU-minutes.", "A calculation may also rest on runs that weren't added for it."]}}